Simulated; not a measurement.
{"property": "XPS core-level shifts at a defect", "host": "4H-SiC", "formula": "SiC", "space_group": "P6_3mc", "defect": "Al on a site of Si", "symbol": "Al_Si(-1)", "charge": -1, "series": ["Core-level shifts of the host's atoms around a guest on a site of Si in 4H-SiC"], "method": "Every value is calculated by DFT, and not measured, in the plane-wave PAW program VASP 6.6.1. The cell has 160 sites, on a lattice from r²SCAN in our DFT code, with one mean-value k-point, a cutoff of 410 eV and the PAW files Al_GW, C and Si_GW. The start is the lowest state of this charge in an earlier search of many sites, shapes and spins, in r²SCAN and HSE06. Its relaxation is in the meta-GGA r²SCAN, as a closed shell. That state's bonds, charges and core levels are used to choose at most three atoms, within 5.5 Å of the defect. On that structure, r²SCAN, the screened hybrid HSE06 and the GGA PBEsol give each one's binding energy as the difference of two total energies (ΔSCF), without and with a whole core hole. Its electron leaves the cell, the valence electrons relax, and the atoms and the other core electrons are held. The hole has no spin, and there is no spin–orbit coupling. Such an energy holds a constant of the PAW file, so only its shift is given, from a reference in the same supercell. Our own code aligns each cell with the perfect one by its far atoms' core levels, and takes out the potential of a charged defect's images, as Kumagai and Oba's point charges (Phys. Rev. B 89, 195205) in the crystal's calculated static permittivity. Bader charges are from critic2, with the smooth valence density summed in the whole density's basins, so they can differ from all-electron ones. The warm-ups start from neutral atoms' density, which in a charged cell draws a harmless warning from VASP's mixer (BRMIX).", "definitions": "A positive shift is to a higher binding energy. It's that between two peaks of one sample, with one Fermi level, in the limit of few defects. A defect that moves the Fermi level also moves all the peaks together, which isn't counted. A charged defect's own potential is counted, with no screening by free carriers or by a nearby defect of the other sign. The initial-state part is from the Kohn–Sham core level in the ground state, and the screening part is the rest, which is negative where the electrons screen the hole better than at the reference. The final state is the one that an SCF with a closed shell reached, and there are no satellites, widths or intensities. Few atoms lie beside a dilute defect, so a shift doesn't show that its peak could be seen. A small v is a vacancy.", "lab_check": "This method missed its lab check, whose mark was a mean miss of 25%. On 36 shifts of a host's atom with one or two known bonds changed, r²SCAN's mean miss was 0.63 eV, or 56% of the measured shifts' mean size (59% in HSE06 and 52% in PBEsol). Of the 34 that were measured at 0.3 eV or more, it gave 33 the right sign and 1 almost no shift, but it gave the smaller shift of Si–H in silicon the wrong sign. All are lines of O, C, Si, Ge or As, so no metal's line was checked, and none was measured at a lone defect in a bulk crystal. They are of the same bond at a surface, at an interface or in a film, where its strain, screening and charge differ. Our shift was too large in 13 of the 14 where our defect was charged (mostly O–H), and too small in 15 of the 22 where it was neutral. On 6 shifts between two forms of a guest, mostly in heavily doped or implanted samples, r²SCAN's mean miss was 2.55 eV (89%), with every sign right. Most of that miss is from two shifts in SiO₂ between forms of opposite charge, which it made about 2.5 times too large.", "known_error": "In our tests in r²SCAN, a cell about twice as large moved 35 shifts at 16 charged defects by a mean 0.02 eV (1.5% of their mean size) and at most 0.08, and 12 shifts at 6 neutral ones by a mean 0.04 eV (6%) and at most 0.15, at a deep defect in silicon. A cutoff of 600 eV with harder PAW files for the light elements moved 20 shifts by a mean 0.01 eV (0.7%). Like atoms' core levels in the perfect cells differ by up to 0.04 eV, and mostly by under 0.01, so a shift of under 0.1 eV means little. Searching 61 defects again, with three times the random moves, found a lower state at 7 of their 183 stable charges (4%).", "notes": ["Al's own line isn't given, as this defect is the reference for Al's other forms in this crystal.", "In our tests on a few gas molecules, the frozen core of this PAW file for Si made Si 2p shifts about 10% larger than all-electron ΔSCF's in PySCF with bonds to F or Cl, and about 20% with bonds to O."], "lines": [{"line": "C 1s", "atom": "C2", "which": "the C whose bonds the defect changes most, or one of several such, which is on or near a site of its own, 2.0 Å from the nearest part of the defect", "neighbours_in_r²SCAN": "3 Si at 1.85 Å and 1 Al at 1.97 Å", "Bader_charge_in_r²SCAN_e": -2.79, "against": "the line of C on the same kind of site in the perfect crystal", "shift_eV": {"r²SCAN": -1.07, "HSE06": -1.08, "PBEsol": -1.02}, "shift_from_the_mean_line_of_all_its_sites_eV": {"r²SCAN": -1.04, "HSE06": -1.05, "PBEsol": -0.99}, "agreement_between_methods": "The three methods agree on the sign. They span 0.06 eV, or 6% of their mean size.", "parts_in_r²SCAN_eV": {"initial_state": -1.1, "screening": 0.03}, "alignment_and_images_included_in_r²SCAN_eV": -0.34, "reference_sites_in_r²SCAN": [{"share": 0.5, "neighbours": "4 Si at 1.88 to 1.90 Å", "Bader_charge_e": -2.73, "shift_from_the_mean_eV": -0.03}, {"is_this_atom's": true, "share": 0.5, "neighbours": "4 Si at 1.89 Å", "Bader_charge_e": -2.73, "shift_from_the_mean_eV": 0.03}]}, {"line": "Si 2p", "atom": "Si6", "which": "of the Si at and around the defect, the one with the largest initial-state shift, which is on or near a site of its own, 3.1 Å from the nearest part of the defect", "neighbours_in_r²SCAN": "4 C at 1.85 to 1.90 Å", "Bader_charge_in_r²SCAN_e": 2.73, "against": "the line of Si on the same kind of site in the perfect crystal", "shift_eV": {"r²SCAN": -0.49, "HSE06": -0.49, "PBEsol": -0.48}, "shift_from_the_mean_line_of_all_its_sites_eV": {"r²SCAN": -0.47, "HSE06": -0.47, "PBEsol": -0.46}, "agreement_between_methods": "The three methods agree on the sign. They span 0.01 eV, or 2% of their mean size.", "parts_in_r²SCAN_eV": {"initial_state": -0.5, "screening": 0.01}, "alignment_and_images_included_in_r²SCAN_eV": -0.33, "reference_sites_in_r²SCAN": [{"share": 0.5, "neighbours": "4 C at 1.88 to 1.89 Å", "Bader_charge_e": 2.74, "shift_from_the_mean_eV": -0.02}, {"is_this_atom's": true, "share": 0.5, "neighbours": "4 C at 1.89 to 1.90 Å", "Bader_charge_e": 2.73, "shift_from_the_mean_eV": 0.02}]}], "structure_in_r²SCAN": {"shape": "One Al lies on a 4-fold site of Si, with 4 C at 1.97 to 1.98 Å. The site of Si that holds Al is of kind 2 of 2, which has 4 C at 1.89 to 1.90 Å in the perfect crystal.", "largest_force_eV_per_Å": 0.02, "triplet_above_the_closed_shell_at_this_structure_and_k_point_eV": 2.97, "nearest_and_most_shifted_atoms": {"columns": "atom, x, y and z (Å from the defect's middle), Bader charge (e), and initial-state shift (eV; C 1s and Si 2p) from its own site in the perfect crystal, or for one of the defect's own atoms from its reference", "rows": ["Al1 0.000 0.000 0.000 +2.29 –", "C2 0.000 -1.859 -0.662 -2.79 -1.10", "C3 -1.610 0.929 -0.663 -2.79 -1.09", "C4 1.613 0.931 -0.661 -2.79 -1.08", "C5 0.000 0.001 1.982 -2.79 -1.07", "Si6 -1.550 2.656 -0.012 +2.73 -0.50", "Si7 1.526 -2.670 -0.013 +2.73 -0.50", "Si8 -1.525 -2.671 -0.012 +2.73 -0.49", "Si9 -3.077 0.015 -0.013 +2.73 -0.48", "Si10 1.552 2.658 -0.012 +2.73 -0.49", "Si11 3.079 0.015 -0.012 +2.73 -0.48", "Si12 0.001 -1.763 2.525 +2.74 -0.48", "Si13 -1.527 0.883 2.525 +2.74 -0.48", "Si14 1.528 0.883 2.525 +2.74 -0.47", "Si15 -1.548 0.894 -2.511 +2.74 -0.47", "Si16 0.001 -1.789 -2.511 +2.74 -0.47"]}, "primitive_cell_Å": ["3.0779 0.0000 0.0000", "-1.5390 2.6655 0.0000", "0.0000 0.0000 10.0772"], "supercell_matrix": [[0, 4, 0], [2, -1, -1], [-5, -2, 0]], "nearest_image_Å": 12.3}, "run_times": ["r²SCAN relaxation in VASP, with core levels and a triplet's single point (160 atoms): 237 s on 16 vCPUs (Intel Xeon).", "r²SCAN relaxation of the perfect cell in VASP, with core levels and Bader charges (160 atoms): 369 s on 16 vCPUs (AMD EPYC).", "r²SCAN single point in VASP, and its Bader charges in critic2, 2 runs (160 atoms): 228 to 369 s each on 16 vCPUs (AMD EPYC).", "r²SCAN single points without a core hole and with each, in VASP, from a semilocal warm-up, 3 runs (160 atoms): 379 to 752 s each on 16 vCPUs (AMD EPYC).", "HSE06 single point without a core hole, in VASP, from a semilocal warm-up, 2 runs (160 atoms): 651 to 800 s each on 16 vCPUs (AMD EPYC).", "HSE06 single point with a core hole, in VASP, from a semilocal warm-up, 6 runs (160 atoms): 397 to 755 s each on 16 vCPUs (AMD EPYC).", "PBEsol single points without a core hole and with each, in VASP, from a semilocal warm-up, 3 runs (160 atoms): 191 to 271 s each on 16 vCPUs (AMD EPYC).", "PBEsol single point without a core hole, in VASP, from a semilocal warm-up (160 atoms): 72 s on 16 vCPUs (AMD EPYC)."]}